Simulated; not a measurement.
{"formula": "C7H17EuO11", "space_group": "P-1", "property": "vacancy", "of": {"defect": "H vacancy", "charge": 0}, "method": {"name": "r²SCAN+rVV10 supercell, relaxed in a fixed cell", "program": "dft", "known_error": "In 25 pure metals the vacancy's energy was 0.3 eV from the measured one on average and up to 1.1 eV off, and five vacancies other than O's in compounds with a gap were 0.2 to 1.1 eV too low; no alloy or metallic compound was checked, and of magnetic compounds only two oxides, whose O vacancies were 0.3 and 0.9 eV too high."}, "notes": ["Only the neutral defect was calculated, though in a crystal with a gap a charged one may cost less.", "An element's sites are numbered in the order in which the structure lists them.", "The remaining notes are on the crystal's structure and ground state.", "r²SCAN puts Eu's filled 4f levels too high, which narrows the gap of a compound of divalent Eu or closes it, and its volume can be 5% too small. It also binds trivalent Eu too weakly, by about 0.6 eV for each Eu atom beyond its usual error, in our test against measurement.", "Beside the open 4f shell of trivalent Ce, Eu or Yb, the gap in r²SCAN+rVV10 usually opens at the 4f levels, and was 4 to 8 times too narrow in our tests on five oxides.", "r²SCAN+rVV10 can choose the wrong magnetic order, or give one to a crystal that really has none."], "caution": "The crystal's structure or ground state is in some doubt; see the notes after the results.", "structure": {"cell": {"a": 8.046, "b": 8.876, "c": 9.813, "alpha": 86.13, "beta": 72.54, "gamma": 67.62}, "sites": [["Eu", "2i", 0.0689, 0.2869, 0.0979], ["H", "2i", 0.0816, 0.5178, 0.619], ["H", "2i", 0.0936, 0.3444, 0.4095], ["H", "2i", 0.0681, 0.795, 0.448], ["H", "2i", 0.1533, 0.955, 0.4098], ["H", "2i", 0.2046, 0.9333, 0.9886], ["H", "2i", 0.2107, 0.2233, 0.587], ["H", "2i", 0.224, 0.5444, 0.2838], ["H", "2i", 0.244, 0.0401, 0.8597], ["H", "2i", 0.3451, 0.2954, 0.4716], ["H", "2i", 0.3379, 0.8314, 0.1645], ["H", "2i", 0.3564, 0.8523, 0.6766], ["H", "2i", 0.3836, 0.6708, 0.709], ["H", "2i", 0.413, 0.5271, 0.1318], ["H", "2i", 0.4089, 0.2239, 0.2237], ["H", "2i", 0.4329, 0.6107, 0.4052], ["H", "2i", 0.4824, 0.1002, 0.0984], ["H", "2i", 0.4647, 0.7981, 0.3711], ["C", "2i", 0.039, 0.0302, 0.7], ["C", "2i", 0.1171, 0.8679, 0.363], ["C", "2i", 0.1509, 0.6539, 0.1011], ["C", "2i", 0.2757, 0.6134, 0.1961], ["C", "2i", 0.298, 0.7581, 0.2529], ["C", "2i", 0.3547, 0.3865, 0.7912], ["C", "2i", 0.4579, 0.6946, 0.3219], ["O", "2i", 0.0119, 0.3726, 0.3469], ["O", "2i", 0.0185, 0.9117, 0.77], ["O", "2i", 0.0738, 0.5568, 0.0896], ["O", "2i", 0.1248, 0.7798, 0.0298], ["O", "2i", 0.1853, 0.0626, 0.6791], ["O", "2i", 0.2153, 0.3206, 0.5324], ["O", "2i", 0.2576, 0.0176, 0.9556], ["O", "2i", 0.263, 0.5381, 0.7878], ["O", "2i", 0.306, 0.2949, 0.8841], ["O", "2i", 0.3647, 0.1774, 0.1604], ["O", "2i", 0.4528, 0.7433, 0.6746]], "relaxed_in": "r²SCAN+rVV10", "starting_structure": "a measured one from the Crystallography Open Database"}, "values": {"formation_energy_with_its_atom_put_in_its_element_eV": null, "element_as": null, "change_of_net_moment_muB": null}, "ground_state": {"method": "r²SCAN+rVV10", "program": "dft", "energy_above_hull_meV_per_atom": 60, "magnetic_order": "ferromagnetic", "kind_of_order_is_decided_in_this_method": false}, "notes_on_the_results": {"notes": ["Its energy isn't settled. Of the 86 atoms over 5.0 Å away, it moves 1 by more than the 0.5 Å that is allowed. The largest such move is O's 0.52 Å, so the supercell may be too small for it, or the crystal unstable. In a supercell of 144 atoms that repeats every 9.4 Å, the calculation gave −0.20 eV for the vacancy on H10, against H₂ molecules. That is after 0.95 eV was taken off, by an estimate, for electrons or holes that crowd the bands. The cell's net moment changed by +1.00 μB. A lone vacancy's energy in this crystal may be very different, so nothing here counts as a value. A learned potential (PET-OMat) gave DFT its first guess.", "The remaining notes are on the crystal's structure and ground state.", "Its Eu has a moment of about 6 μB, which marks it as trivalent, or nearly so. The real trivalent ion has no moment in its ground state, since its orbital moment, which is left out here, cancels its spin. r²SCAN+rVV10 also puts its one empty majority-spin 4f level at or just above the Fermi level, which closes any real gap or makes it far too narrow.", "The magnetic order is undecided, since the lowest states are too close to rank with confidence."]}, "run_times": {"this_property": ["Choice of a supercell: 1 s on 16 vCPUs (Intel Xeon).", "The learned potential PET-OMat, relaxations of a supercell with a vacancy (143 atoms, 17 defect positions): 29 min on 16 vCPUs (AMD EPYC).", "r²SCAN+rVV10 relaxation in a fixed cell, 37 runs (12 k-points, spin-polarised): from 1.8 min (143 atoms, 5 steps) to 14 min (143 atoms, 48 steps) on 16 vCPUs, summing to 2.7 h.", "r²SCAN+rVV10 single point, 31 runs (spin-polarised): from 28 s (72 atoms, 24 k-points) to 3.0 min (143 atoms, 36 k-points) on 16 vCPUs (AMD EPYC), summing to 44 min.", "Together these used 62 vCPU-hours.", "Its runs, timed or not, include those on the perfect crystal, but not any shared ones behind its element's energy."]}}